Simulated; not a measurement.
{"formula": "Cs2AuIF8", "space_group": "Immm", "property": "relaxed structure and formation energy", "method": {"name": "r²SCAN", "program": "dft", "known_error": "On oxides and halides in our tests, it missed measured formation enthalpies by 0.07 eV per atom and volumes by 1% on average. Its competing phases and elements may have used any of our builds. Put on one zero, their energies agreed within 0.13 meV per atom in nine of ten, but about one magnetic run in fifty ended in another state."}, "notes": ["A learned potential took the relaxation's first steps, and DFT finished it. No distortion of lower symmetry was looked for, except any that an order of spins or orbitals brings, so the crystal may be unstable against one.", "The values with spin–orbit coupling rest on a further run, with no atom moved. All the others leave it out.", "The hull is built from a list of measured and predicted phases of these elements, in the same method. Most of those were relaxed by a learned potential and then loosely by DFT, which in a few left the potential's cell as it was.", "In our tests the cohesive energies of 22 transition metals missed by 0.4 eV per atom on average, and a compound carries its elements' errors in proportion.", "A label such as F1 counts that element's sites, in the structure's order.", "The formation energy is relative to bcc Cs, fcc Au, solid I₂ and F₂ molecules.", "Our list of phases has no other structure of this formula, so none was compared.", "In our tests on compounds of Rh, Ir, Pd, Pt or Au with oxygen or a halogen, the gap in r²SCAN was typically 30 to 50% narrower than HSE06's, which may itself be too wide."], "structure": {"cell": {"a": 5.382, "b": 6.88, "c": 12.72}, "sites": [["Cs", "4i", 0, 0, 0.2188], ["Au", "2b", 0, 0.5, 0.5], ["I", "2d", 0.5, 0, 0.5], ["F", "4g", 0, 0.2043, 0], ["F", "4j", 0.5, 0, 0.339], ["F", "8l", 0, 0.3059, 0.3897]], "relaxed_in": "r²SCAN", "before_relaxation": {"source": "a calculated one, made by putting other elements into a structure from the Materials Project or the Crystallography Open Database and relaxing it with the learned potential PET-OMat", "space_group": "Immm", "cell": {"a": 5.665, "b": 6.944, "c": 12.868}, "sites": [["Cs", "4i", 0, 0, 0.2199], ["Au", "2b", 0, 0.5, 0.5], ["I", "2d", 0.5, 0, 0.5], ["F", "4g", 0, 0.2057, 0], ["F", "4j", 0.5, 0, 0.3393], ["F", "8l", 0, 0.3045, 0.3904]]}}, "values": {"formation_energy_eV_per_atom": -2.015, "energy_above_hull_meV_per_atom": 21, "cohesive_energy_eV_per_atom": 3.1, "band_gap_eV": 2.0, "gap_is_direct": false, "least_direct_gap_eV": 2.02, "density_g_per_cm3": 5.23, "volume_Å3_per_atom": 19.63, "magnetic_order": "none", "formation_energy_with_spin_orbit_eV_per_atom": -2.025, "band_gap_with_spin_orbit_eV": 2.14, "least_direct_gap_with_spin_orbit_eV": 2.15, "dimensions_of_bonding": 3, "is_polar": false, "nearest_neighbours_Å": {"Au–F": 1.94, "I–F": 2.03, "Cs–F": 3.03}, "neighbours": {"Cs": "12 F at 3.03 to 3.52 Å [distorted CsF₁₂ anticuboctahedron]", "Au": "4 F at 1.94 Å [AuF₄ square]", "I": "4 F (2 at 2.03 and 2 at 2.05 Å) [IF₄ square]", "F1": "1 I at 2.03 Å and 2 Cs at 3.12 Å", "F2": "1 I at 2.05 Å and 4 Cs (2 at 3.10 and 2 at 3.52 Å)", "F3": "1 Au at 1.94 Å and 3 Cs (1 at 3.03 and 2 at 3.31 Å)"}, "shortest_distances_of_other_pairs_Å": {"Cs–Au": 3.87}, "lowest_mixture_of_other_formulas": [{"formula": "Cs2IF7", "space_group": "C2/c", "share_of_atoms": 0.667, "formation_energy_eV_per_atom": -2.253, "structure_is_from": "Alexandria"}, {"formula": "CsAuF4", "space_group": "Immm", "share_of_atoms": 0.167, "formation_energy_eV_per_atom": -1.966, "structure_is_from": "the Materials Project"}, {"formula": "CsI3F16", "space_group": "P-43n", "share_of_atoms": 0.111, "formation_energy_eV_per_atom": -1.858, "structure_is_from": "the Materials Project"}, {"formula": "Au", "share_of_atoms": 0.056}], "energy_above_that_mixture_meV_per_atom": 21}, "notes_on_the_results": {"notes": ["No moments survive from a start with parallel spins.", "The band gap is indirect, from the zone-boundary point k = (0, 0.5, 0.5) to the zone-boundary point k = (0, 0, 1). The least direct gap lies at a point near k = (0, 0.58, 0). Here k is in the reciprocal axes of the conventional cell."]}, "run_times": {"relaxation_and_ground_state": ["r²SCAN single point, 3 runs (12 atoms): from 13 s (32 k-points) to 21 s (147 k-points) on 4 vCPUs (Intel Xeon), summing to 51 s.", "r²SCAN relaxation (12 atoms, 48 k-points, 5 steps): 21 s on 4 vCPUs (Intel Xeon).", "r²SCAN single point with band energies, 2 runs (12 atoms, 48 k-points): 21 s (bands at 22 k-points) and 23 s (bands at 64 k-points) on 4 vCPUs (Intel Xeon).", "r²SCAN+SOC single point with band energies, 2 runs (12 atoms, 32 k-points): 5 s (bands at 11 k-points) and 6 s (with a search for the band edges over many further k-points) on 16 vCPUs (AMD EPYC).", "Together these used 11 vCPU-minutes."]}}